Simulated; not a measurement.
{"formula": "Pb2WF8", "space_group": "P-1", "property": "effective masses", "method": {"name": "r²SCAN+U+rVV10 without spin–orbit coupling or phonons, as the bare bands' conductivity masses, averaged over each edge's carriers at 300 K", "program": "The DFT code and BoltzTraP2 26.3.1"}, "notes": ["A carrier's mass is the harmonic mean over directions.", "The distance to the next band is the least at one k-point, among the states within 0.1 eV of the edge.", "Spin–orbit coupling on its heavy atoms can change the masses markedly.", "The moments are held in their order, which a real crystal may have lost at 300 K. Another order, even of nearly the same energy, can halve or double a heavy mass.", "Values are capped at 50 mₑ. A heavier mass is only rough, and the interpolation's noise can make it far too light.", "These masses can depend strongly on the U, and with the same U two codes differed by a quarter in one of our tests. Real carriers in such a crystal may hop as small polarons, which are left out.", "The remaining notes are on the crystal's structure and ground state.", "The magnetic orders were compared without spin–orbit coupling, which is strong on W, and can change which is lowest.", "r²SCAN+U+rVV10 can choose the wrong magnetic order, or give one to a crystal that really has none."], "caution": "Some of these results are doubtful; see the notes after them.", "values": {"electron_mass_mₑ": 46, "electron_masses_by_direction_mₑ": {"at 28° from the normal to the ac plane": 32, "at 19° from [110]": 33, "at 8° from [101]": "over 50"}, "electron_mass_within_layers_mₑ": 43, "electron_density_of_states_mass_mₑ": 20, "effective_density_of_conduction_states_at_300_K_per_cm3": 2.2e+21, "distance_to_the_next_conduction_band_of_its_spin_eV": 0.96, "hole_mass_mₑ": 28, "hole_masses_by_direction_mₑ": {"along [101]": 10, "across that direction": "over 50"}, "hole_mass_within_layers_mₑ": 31, "hole_density_of_states_mass_mₑ": 21, "effective_density_of_valence_states_at_300_K_per_cm3": 2.4e+21, "distance_to_the_next_valence_band_of_its_spin_eV": 0.04}, "structure": {"cell": {"a": 4.674, "b": 5.149, "c": 7.247, "alpha": 108.79, "beta": 105.21, "gamma": 94.09}, "sites": [["Pb", "2i", 0.3244, 0.3305, 0.6507], ["W", "1a", 0, 0, 0], ["F", "2i", 0.2327, -0.0011, 0.2801], ["F", "2i", 0.2589, 0.8063, 0.852], ["F", "2i", 0.2411, 0.5991, 0.4498], ["F", "2i", 0.2288, 0.3562, 0.0358]], "relaxed_in": "r²SCAN+U+rVV10 (U = 3 eV on W)", "starting_structure": "a calculated one from the Alexandria database"}, "ground_state": {"method": "r²SCAN+U+rVV10", "program": "dft", "energy_above_hull_meV_per_atom": 0, "magnetic_order": "antiferromagnetic", "kind_of_order_is_decided_in_this_method": false}, "notes_on_the_results": {"notes": ["Electrons: 31.7 mₑ at 28° from the normal to the ac plane, 33.4 at 19° from [110] and 320 at 8° from [101], with a harmonic mean of 46.4. Within the layers the mass runs from 32.3 mₑ at 6° from [1−1−1] to 63 at 20° from [111], with a harmonic mean of 42.8, or 39.2 with the heavier counted as 50. Their density-of-states mass, with all bands and valleys, is 19.8 mₑ. At the edge's own wavevector, the next band of its spin lies 0.99 eV higher. Among the states within 0.1 eV of the edge, that vertical distance falls to about 0.96 eV.", "Holes: 10.1 mₑ along [101] and over 150 across that direction, with a harmonic mean of 27.7. Within the layers the mass runs from 16.4 mₑ at 11° from [111] to over 150 at 16° from [1−1−1], with a harmonic mean of 31.0, or 24.7 with the heavier counted as 50. Their density-of-states mass, with all bands and valleys, is 20.9 mₑ. At the edge's own wavevector, the next band of its spin lies 0.15 eV lower. Among the states within 0.1 eV of the edge, that vertical distance falls to about 0.04 eV.", "The magnetic cell is twice as large as the crystal's primitive cell. That folds the bands, so the next band can be the same one, brought from another wavevector.", "The remaining notes are on the crystal's structure and ground state.", "The crystal's relaxation moved far from the starting structure.", "The magnetic order is undecided, since the lowest states are too close to rank with confidence.", "The gap depends on the order: in r²SCAN+U+rVV10 and on the same k-points, another state, with a net moment of 2.0 μB per formula unit, has a gap that is 0.18 eV narrower.", "The gap in r²SCAN+U+rVV10 may be too narrow, but a U on Mo or W can also open a gap in a crystal that is really a metal."], "on_the_method": {"known_error": "We have no test on magnets or on bands as narrow as its electrons' and holes', whose masses depend strongly on the functional and the U, and whose real carriers often hop as small polarons."}}, "run_times": {"this_property": ["r²SCAN+U+rVV10 single point with band energies, 4 runs (22 atoms, 140 k-points, spin-polarised): from 32 s (bands at 47 k-points) to 1.7 min (bands at 320 k-points) on 16 vCPUs, summing to 3.7 min.", "BoltzTraP2, band interpolation and Boltzmann transport (22 atoms, 6 bands, 99 irreducible k-points): 5 s on 4 vCPUs (AMD EPYC).", "Together these used 60 vCPU-minutes."]}}